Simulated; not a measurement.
{"formula": "NaBaIrF6", "space_group": "P312", "property": "refractive index and optical absorption", "method": {"name": "r²SCAN by independent particles, moved to HSE06's gap, without excitons, local fields, phonons or spin–orbit coupling", "program": "dft", "known_error": "In our tests on 54 crystals with direct gaps over 1.2 eV, it missed the refractive index measured below the gap by 3% on average, while Abbe numbers were about a quarter too high, and absorption near the edge was often only half the measured."}, "notes": ["If p, d or f levels of Ir form a band edge, spin–orbit coupling mixes them, which can brighten a weak or forbidden transition, though not one that parity forbids.", "If this gap lies between the filled and the empty d levels of Ir, excitations within that shell can absorb light far below it.", "The onsets share the error of HSE06's gap. We have no test on such crystals, and in our tests on nine compounds of Pd, Pt or Ir without moments, none an oxide, fluoride or chloride, HSE06 missed the measured gap by 0.3 eV on average, either way.", "Coordinates of k are in the reciprocal axes of the conventional cell.", "The remaining notes are on the crystal's structure and ground state.", "In our tests on compounds of Rh, Ir, Pd, Pt or Au with oxygen or a halogen, the gap in r²SCAN was typically 30 to 50% narrower than HSE06's, which may itself be too wide.", "With spin–orbit coupling a gap in r²SCAN is usually too narrow, so it needn't be nearer the real one than the gap without."], "caution": "Some of these results are doubtful; see the notes after them.", "structure": {"cell": {"a": 5.61, "c": 5.569}, "sites": [["Na", "1a", 0, 0, 0], ["Ba", "1d", "1/3", "2/3", 0.5], ["Ir", "1e", "2/3", "1/3", 0], ["F", "6l", 0.368, 0.0451, 0.791]], "relaxed_in": "r²SCAN", "starting_structure": "a calculated one from the Alexandria database"}, "values": {"refractive_index_at_long_wavelengths": 1.51, "electronic_permittivity": 2.27, "refractive_index_at_589_nm": 1.52, "birefringence_at_long_wavelengths": 0.005, "birefringence_at_589_nm": 0.005, "abbe_number": 69, "onset_of_direct_absorption_at_1_per_μm_eV": 4.79, "onset_above_band_gap_eV": 0.06, "onset_of_direct_absorption_at_10_per_μm_eV": 7.55, "direct_absorption_at_589_nm_per_μm": 0, "efficiency_of_an_ideal_solar_cell_0.5_μm_thick_by_direct_absorption_percent": 0.0}, "ground_state": {"method": "r²SCAN", "program": "dft", "energy_above_hull_meV_per_atom": 51, "magnetic_order": "none"}, "notes_on_the_results": {"notes": ["Every transition is moved up by 1.65 eV, which makes the least direct gap 4.76 eV, as in HSE06. The band gap in HSE06 is 4.73 eV, and without phonons nothing is absorbed between the two.", "The transition across r²SCAN's least direct gap, at a point near k = (0.34, 0.31, 0.18), is forbidden or nearly so: its Kane energy 2|p|²/m is under 0.01 eV. No transition at that point up to 3.0 eV higher has a mean Kane energy of 1 eV.", "The polarisations' onsets lie close together: their spread, from where one reaches 1 per μm to where all do, is 0.03 eV.", "Up to 12 eV, the mean ε₂, smoothed by 0.1 eV, has peaks of 0.32 at 7.6 eV, 3.4 at 9.3 eV and 6.9 at 10.2 eV.", "Spin–orbit coupling, which is left out, narrows the least direct gap by 0.39 eV, and may move the onsets by as much."]}, "run_times": {"this_property": ["HSE06 single point with band energies (9 atoms, 4×4×4 k-mesh, bands at 2 k-points): 24 s on 16 vCPUs (Intel Xeon).", "r²SCAN single point with independent-particle optics (9 atoms, 5×5×5 k-mesh, 81 bands, k·p interpolation between the k-points): 76 s on 4 vCPUs (Intel Xeon).", "r²SCAN single point with independent-particle optics (9 atoms, 5×5×5 k-mesh, 1 k-point for the optics, 26 empty bands): 26 s on 4 vCPUs (Intel Xeon).", "Together these used 13 vCPU-minutes."]}}